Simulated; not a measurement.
{"formula": "CrOCl", "space_group": "Pmmn", "property": "the paramagnet's gap, local moment and mass enhancement, from its frontier d bands alone", "method": {"name": "DMFT on the frontier bands, starting from the crystal as relaxed in r²SCAN+U+rVV10 (U = 1 eV on Cr)", "program": "w2dynamics 1.1.5; Quantum ESPRESSO 7.5; our DFT code; TRIQS 4.0.2", "settings": {"bands": "r2scan", "kelvin": 600}, "run_in": "r²SCAN+DMFT on the frontier bands at 600 K", "by_quantity": ["band gap: r²SCAN+DMFT on the frontier bands at 600 K, paramagnetic"], "in_general": "Dynamical mean-field theory, by quantum Monte Carlo without magnetic order, on only the r²SCAN d bands at the Fermi level, which must stand apart. U and J come from the constrained RPA, raised by 15% (PBEsol's by 30%) where only some d orbitals count. Only density–density terms are kept. Correlations between atoms, spin–orbit coupling and other bands, which may narrow a gap, are left out. Quantum ESPRESSO gives the bands, our DFT code U and J, w2dynamics the impurity's solution, and TRIQS the lattice sums. Our own scripts choose the bands, run the loop, fit the self-energy, and derive gaps, masses and γ.", "caveats": ["The gap is found from a self-energy that is continued from imaginary frequencies, so gaps that differ by under about 0.4 eV may differ only by noise.", "Whether and by how much the calculated U and J are raised was chosen here to suit measured gaps and heat capacities, perhaps including this crystal's."]}, "caution": "Some of these results are doubtful; see the notes after them.", "values": {"paramagnet's_state_by_DMFT_on_the_frontier_bands_(insulator_semimetal_bad_metal_damped_metal_or_Fermi_liquid)": "insulator", "paramagnet's_gap_by_DMFT_on_the_frontier_bands_in_eV": 4.3, "gap_clear_of_the_other_bands_in_DMFT_on_the_frontier_bands": false, "mass_enhancement_by_DMFT_on_the_frontier_bands": null, "electronic_heat_capacity_coefficient_γ_by_DMFT_on_the_frontier_bands_per_formula_unit_in_mJ/(mol_K²)": null, "paramagnet's_lasting_local_moment_along_one_axis_by_DMFT_on_the_frontier_bands_in_μB": 3.0, "instantaneous_local_moment_along_one_axis_by_DMFT_on_the_frontier_bands_in_μB": 2.99}, "structure": {"origin_choice": 2, "cell": {"a": 3.19, "b": 3.858, "c": 7.706}, "sites": [["Cr", "2a", 0.25, 0.25, 0.1091], ["O", "2b", 0.25, 0.75, 0.0538], ["Cl", "2b", 0.25, 0.75, 0.6713]], "relaxed_in": "r²SCAN+U+rVV10 (U = 1 eV on Cr)", "starting_structure": "a calculated one from the Materials Project"}, "notes_on_the_results": {"notes": ["DMFT of the paramagnet at 600 K, by w2dynamics and TRIQS on Cr's t₂g bands alone, which in Quantum ESPRESSO's r²SCAN (with PBEsol's pseudopotentials) without spin are 1.91 eV wide and hold 3 electrons in three orbitals on each Cr. The constrained RPA, by our DFT code, gives 3.6 and 0.47 eV, which are raised by 15% to U = 4.2 and J = 0.54 eV, since it screens too much. That raise was chosen to suit known oxides, and near a Mott transition it decides whether there is a gap.", "The paramagnet is an insulator, with a gap of 4.3 eV, where the bands have none. That counts these bands alone. In r²SCAN the nearest others lie 2.8 eV below the Fermi level and 1.3 eV above it, so some may fall within the gap and narrow it.", "The number of electrons on each Cr fluctuates by ±0.10. Electrons in each orbital, lowest level first (x lies along a, and z at right angles to a and b): t₂g 1.00; t₂g (dxy) 1.00; t₂g (dyz) 1.00. The bands have 1.15, 1.05 and 0.81.", "Its moment is 2.99 μB at any instant, as a root mean square along one axis, and 2.99 μB of that lasts rather than being screened. The states peak at roughly −2.6 and +2.6 eV from the middle of the gap. The gap is found from a self-energy that is continued from imaginary frequencies, so gaps that differ by under about 0.4 eV may differ only by noise."], "on_the_method": {"caveats": ["The paramagnet is an insulator, with a gap of 4.3 eV, where the bands have none. That counts these bands alone."]}}, "run_times": {"this_calculation": ["Quantum ESPRESSO, r²SCAN ground state and orbital-projected bands (6 atoms): 2.7 min on 16 vCPUs (AMD EPYC)."]}}